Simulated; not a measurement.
{"material": "amorphous Hf₇₁Zr₁₉Si₁₀ oxynitride with 32% N", "family": "amorphous high-κ oxides", "design": {"base": "Hf", "second": "Si", "second_percent": 10, "third": "Zr", "third_percent": 19, "fourth": null, "fourth_percent": 0, "nitrogen": 32}, "nominal_atomic_percent": {"Hf": 26.06, "N": 20.25, "O": 43.04, "Si": 3.67, "Zr": 6.97}, "method": "One cell of this glass, which learned potentials quenched from the melt and DFT then relaxed. One cell's values scatter about the glass's. Springs kept the hot anions from pairing. So fast a quench leaves more disorder than a real glass has, and the composition may really crystallise or unmix. VASP then calculated the cells in r²SCAN+rVV10 at one k-point, without spin. A cell counts as relaxed if no force is over 0.15 eV/Å. A learned potential proposes how the ions follow a strain or a field, and directions in which it slides are pinned. That can leave one cell's modulus a fifth too high. The moduli are Voigt's averages, an upper bound. Neighbours are counted within 1.32 times the cation's usual distance to its three nearest anions, and their means are over the cations. The mean bond length averages each kind of bond's median. The formation energy is from the elements' crystals and molecules, whose runs had their own cutoff and k-meshes, with no correction. The electrons' responses are plain r²SCAN's. The spectrum is of independent electrons on a finer mesh, with the empty bands raised by HSE06's shift. Tauc's line is fitted where α is 30,000 to 200,000 per cm, and no gap is given where it ends well below the cells' lowest transitions. The index is at 633 nm, from ε∞ in a finite field, with that spectrum's dispersion.", "check_against_measurements": {"summary": "Against measurements on dense films and bulk glasses of oxides and oxynitrides, this method's mean error, and its root-mean-square error in a change, were: density 1% low and 5% (45 cases); Young's modulus 18% low and 21% (29 cases); index 1% high and 3% (34 cases); dielectric constant κ 3% low and 37% (76 cases); Tauc gap 13% low and 23% (31 cases, and 1 with no value). Over amorphous materials of all sorts, they were 1% high and 2% for 50 bond lengths, and 1% high and 13% for 53 coordination numbers. No formation energy or thermal conductivity was compared.", "properties": {"density": {"bar": "met", "least_change_taken_as_resolved": "12%"}, "Young's modulus": {"bar": "missed, with an error in a change of 21% (23% among films), against a bar of 11% and 64% for predicting no change", "least_change_taken_as_resolved": "26%"}, "refractive index": {"bar": "missed, with an error in a change of 4.1% among films, against a bar of 3.5% and 19% for predicting no change", "least_change_taken_as_resolved": "7%"}, "dielectric constant κ": {"bar": "missed, with an error in a change of 37% (45% among films), against a bar of 15% and 90% for predicting no change", "least_change_taken_as_resolved": "57%"}, "Tauc gap": {"bar": "missed, with an error in a change of 23%, against a bar of 9% and 39% for predicting no change", "least_change_taken_as_resolved": "26%"}, "mean bond length": {"bar": "missed, with an error in a change of 2.7% among films, against a bar of 2% and 22% for predicting no change", "least_change_taken_as_resolved": "4%"}, "mean coordination number": {"bar": "missed, with an error in a change of 13% (15% among films), against a bar of 10% and 69% for predicting no change", "least_change_taken_as_resolved": "17%"}}}, "atoms_in_the_cell": {"Hf": 26, "N": 20, "O": 42, "Si": 4, "Zr": 6}, "density_g_per_cm3": 8.166, "youngs_modulus_gpa": 134.895, "mean_coordination": 5.833, "mean_bond_length_angstrom": 2.099, "formation_energy_ev_per_atom": -2.894, "bulk_modulus_gpa": 129.335, "shear_modulus_gpa": 50.859, "failures": [], "structure_from_the_learned_potential": {"cubic_cell_side_angstrom": 10.897, "positions_angstrom": {"Hf": [[1.622, 3.85, 7.701], [8.165, 6.964, 9.732], [5.247, 2.34, 2.541], [9.129, 3.488, 1.826], [3.99, 2.589, 10.389], [3.949, 10.492, 3.981], [5.363, 6.539, 7.093], [5.93, 10.352, 1.39], [0.183, 9.272, 4.13], [5.354, 10.333, 6.765], [5.305, 7.42, 4.031], [6.621, 5.278, 1.114], [0.478, 4.853, 4.728], [3.613, 7.776, 1.648], [1.586, 3.095, 2.001], [2.683, 7.454, 5.553], [2.009, 0.17, 1.442], [0.219, 1.691, 10.205], [2.557, 5.408, 10.803], [7.345, 1.189, 10.28], [8.823, 7.423, 1.991], [6.592, 4.138, 8.991], [10.254, 4.944, 9.971], [4.912, 2.616, 6.606], [3.72, 8.698, 9.527], [9.389, 2.216, 7.666]], "N": [[8.231, 4.838, 10.491], [5.426, 9.239, 10.597], [5.523, 1.44, 0.519], [5.948, 0.71, 3.328], [0.22, 10.628, 0.296], [0.584, 1.334, 2.519], [4.105, 8.979, 5.504], [10.368, 8.826, 2.252], [4.912, 9.1, 2.729], [0.304, 3.924, 0.587], [7.794, 2.548, 8.779], [10.698, 3.457, 8.665], [3.851, 0.795, 5.886], [6.679, 7.163, 5.686], [2.737, 9.313, 0.604], [7.843, 10.56, 0.815], [7.007, 9.865, 5.561], [4.18, 5.985, 5.324], [3.367, 7.152, 7.815], [2.183, 1.75, 0.122]], "O": [[3.383, 1.373, 2.647], [2.046, 9.929, 3.413], [9.0, 1.813, 5.73], [0.706, 7.317, 4.64], [9.505, 10.661, 3.954], [0.992, 8.042, 7.06], [6.378, 1.369, 6.215], [1.72, 6.789, 1.142], [7.316, 7.247, 0.704], [9.54, 6.355, 8.336], [5.32, 6.269, 2.327], [0.505, 3.113, 5.769], [3.324, 3.941, 1.113], [4.839, 3.431, 4.347], [1.903, 1.844, 7.99], [2.914, 4.051, 9.284], [2.361, 4.351, 3.765], [9.248, 1.93, 0.353], [10.188, 0.768, 8.656], [1.193, 5.869, 9.137], [0.709, 0.062, 5.485], [3.17, 3.713, 6.226], [10.702, 3.703, 3.216], [6.558, 6.222, 8.774], [3.138, 7.331, 3.53], [4.962, 2.46, 8.604], [9.625, 5.463, 5.343], [8.649, 5.474, 2.271], [7.585, 8.101, 3.473], [9.938, 7.099, 0.06], [5.596, 8.636, 8.065], [5.794, 4.463, 7.109], [8.824, 1.885, 3.051], [6.541, 0.021, 8.743], [7.985, 8.843, 9.229], [3.49, 10.224, 8.209], [9.317, 8.419, 5.48], [6.951, 3.521, 2.04], [3.94, 6.797, 10.681], [5.469, 4.235, 10.651], [1.589, 8.318, 9.446], [1.211, 5.588, 6.529]], "Si": [[1.753, 7.199, 8.267], [7.691, 8.394, 5.123], [3.649, 4.459, 4.808], [6.476, 9.378, 9.291]], "Zr": [[7.573, 0.706, 4.668], [2.215, 0.256, 6.94], [10.617, 1.654, 4.416], [0.642, 8.526, 0.407], [9.615, 0.107, 1.767], [10.182, 6.908, 6.509]]}}, "structure_relaxed_by_dft": {"cubic_cell_side_angstrom": 10.833, "positions_angstrom": {"Hf": [[1.61, 3.85, 7.658], [8.104, 6.935, 9.689], [5.212, 2.357, 2.504], [9.071, 3.489, 1.799], [4.005, 2.554, 10.303], [3.907, 10.45, 3.982], [5.342, 6.511, 7.071], [5.915, 10.272, 1.381], [0.168, 9.199, 4.118], [5.342, 10.313, 6.763], [5.277, 7.408, 4.033], [6.55, 5.256, 1.111], [0.46, 4.863, 4.673], [3.584, 7.685, 1.659], [1.622, 3.046, 2.039], [2.648, 7.413, 5.524], [2.03, 0.149, 1.411], [0.311, 1.703, 10.048], [2.505, 5.317, 10.758], [7.401, 1.165, 10.202], [8.761, 7.408, 1.972], [6.548, 4.105, 8.932], [10.185, 4.913, 9.919], [4.941, 2.638, 6.518], [3.684, 8.603, 9.47], [9.341, 2.215, 7.569]], "N": [[8.158, 4.79, 10.472], [5.384, 9.191, 10.532], [5.564, 1.428, 0.5], [5.854, 0.709, 3.313], [0.262, 10.585, 0.261], [0.594, 1.301, 2.522], [4.083, 8.929, 5.477], [10.307, 8.802, 2.235], [4.845, 9.062, 2.724], [0.378, 3.907, 0.558], [7.763, 2.538, 8.699], [10.614, 3.446, 8.596], [3.826, 0.809, 5.904], [6.676, 7.126, 5.674], [2.711, 9.208, 0.581], [7.832, 10.445, 0.796], [6.949, 9.829, 5.516], [4.171, 5.96, 5.319], [3.33, 7.092, 7.761], [2.22, 1.728, 0.127]], "O": [[3.333, 1.425, 2.65], [2.028, 9.852, 3.392], [8.913, 1.885, 5.621], [0.645, 7.192, 4.579], [9.453, 10.606, 3.942], [0.944, 7.992, 6.981], [6.374, 1.353, 6.18], [1.687, 6.721, 1.158], [7.234, 7.22, 0.705], [9.459, 6.298, 8.297], [5.261, 6.245, 2.335], [0.521, 3.096, 5.761], [3.337, 3.893, 1.135], [4.838, 3.424, 4.333], [1.809, 1.814, 8.111], [2.925, 4.023, 9.22], [2.354, 4.329, 3.755], [9.233, 1.926, 0.32], [10.085, 0.743, 8.563], [1.172, 5.79, 9.057], [0.713, 0.053, 5.475], [3.155, 3.682, 6.204], [10.658, 3.678, 3.181], [6.484, 6.193, 8.773], [3.097, 7.262, 3.541], [4.965, 2.458, 8.52], [9.527, 5.365, 5.352], [8.618, 5.47, 2.292], [7.513, 8.089, 3.44], [9.861, 7.058, 0.067], [5.545, 8.575, 8.017], [5.819, 4.452, 7.038], [8.766, 1.864, 2.982], [6.497, 0.022, 8.668], [7.951, 8.798, 9.141], [3.449, 10.156, 8.184], [9.273, 8.396, 5.425], [6.916, 3.526, 2.065], [3.895, 6.719, 10.624], [5.427, 4.197, 10.598], [1.536, 8.24, 9.364], [1.203, 5.569, 6.486]], "Si": [[1.712, 7.132, 8.184], [7.647, 8.371, 5.093], [3.637, 4.451, 4.792], [6.432, 9.319, 9.231]], "Zr": [[7.532, 0.723, 4.599], [2.177, 0.277, 6.959], [10.571, 1.645, 4.4], [0.641, 8.478, 0.391], [9.592, 0.128, 1.735], [10.057, 6.853, 6.47]]}}, "run_times": ["melt and quench on the learned potential PET-MAD-S 1.6 (with VASP's single points, to correct its pressure), 6 runs (98 to 101 atoms): 6,538 to 8,985 s each on 4 vCPUs (AMD EPYC).", "r²SCAN+rVV10 relaxation in VASP, 6 runs (98 to 101 atoms): 463 to 1,899 s each on 16 vCPUs (AMD EPYC, Intel Xeon).", "r²SCAN response to a field in VASP, 4 runs (98 to 101 atoms): 1,101 to 2,861 s each on 16 vCPUs (AMD EPYC, Intel Xeon).", "r²SCAN+rVV10 force constants in VASP, 4 runs (98 to 101 atoms): 629 to 1,073 s each on 16 vCPUs (AMD EPYC, Intel Xeon).", "r²SCAN+rVV10 elastic constants in VASP, 6 runs (98 to 101 atoms): 884 to 1,282 s each on 16 vCPUs (AMD EPYC, Intel Xeon).", "HSE06 levels in VASP, 4 runs (98 to 101 atoms): 287 to 358 s each on 16 vCPUs (AMD EPYC, Intel Xeon).", "r²SCAN optical spectrum in VASP, 4 runs (98 to 101 atoms): 326 to 849 s each on 16 vCPUs (AMD EPYC)."]}